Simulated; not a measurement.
{"formula": "MgMnCu4", "space_group": "F-43m", "property": "electric field gradients and quadrupole couplings", "method": {"name": "r²SCAN", "program": "dft", "known_error": "In our tests on 74 crystals, none a known magnet or with a U, 83 quadrupole couplings lay typically 10% from the measured ones, but small ones can be far off, and in four salts with nearly degenerate d orbitals Fe's Mössbauer splittings were mostly 1.6 to 3 times too large."}, "notes": ["The gradients are for atoms at rest. Vzz is the tensor's principal value of largest size. A coupling is the size of eQVzz/h, for the isotope's tabulated quadrupole moment Q (Stone, IAEA, INDC(NDS)-0833, 2021).", "The gradients are those of the magnetic state, whose order, uneven filling of the orbitals or slight distortion can give a site a gradient or an asymmetry that the structure's symmetry forbids. Where it makes a site's atoms differ, the largest is given. An NQR line leaves out the hyperfine field of that order, which would split it.", "The remaining notes are on the crystal's structure and ground state.", "r²SCAN can give a metal moments that are too large, or that the real one lacks, and can choose the wrong order."], "structure": {"cell": {"a": 6.869}, "sites": [["Mg", "4a", 0, 0, 0], ["Mn", "4c", 0.25, 0.25, 0.25], ["Cu", "16e", 0.6249, 0.6249, 0.6249]], "relaxed_in": "r²SCAN", "starting_structure": "a calculated one from the Alexandria database"}, "values": {"sites": {"Mg": {"Vzz_1e21_V_per_m2": 0.0}, "Mn": {"Vzz_1e21_V_per_m2": 0.0}, "Cu": {"Vzz_1e21_V_per_m2": -5.28, "asymmetry": 0.0, "Vzz_axis": "along ⟨111⟩", "isotope": "63Cu", "quadrupole_coupling_size_MHz": 28.1, "highest_NQR_line_MHz": 14.0}}}, "ground_state": {"method": "r²SCAN", "program": "dft", "energy_above_hull_meV_per_atom": 26, "magnetic_order": "ferromagnetic"}, "notes_on_the_results": {"notes": ["Among the atoms of Cu, Vzz lies along 4 different directions.", "By Löwdin's projections, Cu's d orbitals hold 9.80 electrons, and dxy + dx²−y² − (dxz + dyz)/2 − dz² is +0.01, with z along the axis of Vzz. These counts move charge from anions to cations, so they compare only between sites with like neighbours, and to about 0.03 electron. A positive imbalance makes Vzz more positive, but uneven p orbitals, which aren't counted, often outweigh it."]}, "run_times": {"this_property": ["r²SCAN single point with electric field gradients (6 atoms, 17×17×17 k-mesh, spin-polarised): 36 s on 16 vCPUs (AMD EPYC).", "r²SCAN single point with electric field gradients (6 atoms, 13×13×13 k-mesh, spin-polarised): 75 s on 4 vCPUs (AMD EPYC).", "r²SCAN single point (6 atoms, 12×12×12 k-mesh, spin-polarised): 59 s on 4 vCPUs (AMD EPYC).", "Together these used 19 vCPU-minutes."]}}